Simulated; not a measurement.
{"formula": "Sc2Ni5AlB2", "space_group": "P4/mbm", "property": "electric field gradients and quadrupole couplings", "method": {"name": "r²SCAN", "program": "our DFT code", "known_error": "In our tests on 74 crystals, 83 quadrupole couplings of various elements lay typically 10% from the measured ones, and within 25% four times in five, though small ones can be far off."}, "notes": ["The gradients are for atoms at rest. Vzz is the tensor's principal value of largest size. A coupling is the size of eQVzz/h, for the isotope's tabulated quadrupole moment Q (Stone, IAEA, INDC(NDS)-0833, 2021). A site's number counts its element's sites in the structure's order."], "caution": "Some of these results are doubtful; see the notes after them.", "values": {"sites": {"Sc": {"Vzz_1e21_V_per_m2": -2.22, "asymmetry": 0.1, "isotope": "45Sc", "quadrupole_coupling_size_MHz": 11.8, "highest_NQR_line_MHz": 2.52}, "Ni1": {"Vzz_1e21_V_per_m2": -0.87, "asymmetry": 0.5, "isotope": "61Ni", "quadrupole_coupling_size_MHz": 3.42, "highest_NQR_line_MHz": 1.78}, "Ni2": {"Vzz_1e21_V_per_m2": -1.33, "asymmetry": 0.76, "isotope": "61Ni", "quadrupole_coupling_size_MHz": 5.21, "highest_NQR_line_MHz": 2.84}, "Al": {"Vzz_1e21_V_per_m2": 0.96, "asymmetry": 0.0, "Vzz_axis": "along c", "isotope": "27Al", "quadrupole_coupling_size_MHz": 3.39, "highest_NQR_line_MHz": 1.02}, "B": {"Vzz_1e21_V_per_m2": -0.24, "asymmetry": 0.77, "isotope": "11B", "quadrupole_coupling_size_MHz": 0.24, "highest_NQR_line_MHz": 0.131}}}, "structure": {"cell": {"a": 8.722, "c": 3.029}, "sites": [["Sc", "4g", 0.1784, 0.6784, 0], ["Ni", "2c", 0, 0.5, 0.5], ["Ni", "8j", 0.0675, 0.2254, 0.5], ["Al", "2a", 0, 0, 0], ["B", "4g", 0.3825, 0.8825, 0]], "relaxed_in": "r²SCAN", "starting_structure": "a calculated one from the Alexandria database"}, "ground_state": {"method": "r²SCAN", "program": "our DFT code", "energy_above_hull_meV_per_atom": 52, "magnetic_order": "none"}, "notes_on_the_results": {"notes": ["By Löwdin's projections, Al's p orbital along the axis of Vzz holds 0.80 electrons, and the two across it 0.94 each on average. These counts move charge from anions to cations, so they compare only between sites with like neighbours, and to about 0.03 electron. In our tests an imbalance of under 0.2 electron followed the gradient poorly.", "The gradient at Ni1 and Ni2 is less sure than the known error says. In our repeats of gradients over 0.3 × 10²¹ V/m² that passed our other checks, our DFT code's and VASP's sizes differed by over a quarter at 17 of 48 sites of Ni and 12 of 44 of Ir, against 4% of all others.", "At Sc, Ni1, Ni2 and B, a coarser mesh of k-points may change the gradient by up to a quarter, or by 0.04 × 10²¹ V/m² where it is small."]}, "run_times": {"this_property": ["Our DFT code, r²SCAN single point with electric field gradients (20 atoms, 792 k-points): 29 s on 16 vCPUs (Intel Xeon).", "Our DFT code, r²SCAN single point with electric field gradients (20 atoms, 352 k-points): 61 s on 4 vCPUs (Intel Xeon).", "Our DFT code, r²SCAN single point (20 atoms, 352 k-points): 86 s on 4 vCPUs (Intel Xeon).", "Together these used 18 vCPU-minutes."]}}